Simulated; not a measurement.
{"subject": "Diffusion of one Mg adatom on bare α-quartz SiO₂(0001), closed by siloxane bridges", "series": ["Adatoms on bare α-quartz SiO₂(0001), closed by siloxane bridges, in which the adatom changes", "Mg adatoms on bare faces of compounds and semiconductors, in which the substrate changes"], "substrate": "The cell has H₁₄O₇₇Si₃₅ and one adatom, in 12.88 × 12.88 Å at 120°, and is 23.4 Å high. The slab was cut from the bulk crystal, with five planes of Si. Its lowest layers are held at the bulk's places, and their cut bonds are capped with OH. Its top was annealed with the learned potential PET-MAD-S 1.6, and r²SCAN+rVV10 then chose among several forms. Its lattice constants are r²SCAN+rVV10's. Its highest filled level lies at its back. The clean slab was relaxed in each semilocal method, also from one random shake, which found nothing lower by over 0.02 eV.", "method": {"r²SCAN+rVV10": "Plane-wave PAW in the DFT code, with a cutoff of 570 eV (the middle of a smooth one), 2 × 2 k-points centred on Γ, Gaussian smearing of 0.01 eV extrapolated to zero, and a dipole correction. Spin is collinear, with a free moment. Each site and saddle is converged to 0.03 eV/Å on DFT's own forces, and each saddle's DFT curvature along its path is negative or nearly zero, unless a doubt says otherwise. Forces had an SCF tolerance of 1e-6 eV an atom, which is looser than the default. Each energy had the default, and the program's search for lower electronic states.", "rev-vdW-DF2": "Converged in the same way in the same cell, with a cutoff of 510 eV. Its points began at r²SCAN+rVV10's, and it had no search of its own for other sites or paths.", "PBEsol": "Converged in the same way in the same cell, with a cutoff of 510 eV. Its points began at r²SCAN+rVV10's, and it had no search of its own for other sites or paths.", "HSE06+D3(BJ)": "Single points on r²SCAN+rVV10's structures, at 510 eV, with the search for lower electronic states. D3 has its published weights, under which its coefficients can jump along a path, so the barriers are HSE06's without it. Only each route's highest saddle was repeated.", "search": "The learned potential PET-MAD-S v1.6.0, corrected to this case's 118 r²SCAN+rVV10 points, proposed the structures. From 18 unlike places it found 2 sites and traced 5 paths between sites. Exchange with the surface's atoms isn't covered. Every energy here is DFT's, but which sites a saddle joins, and the stability of each point in other directions, rest on that corrected potential. Routes that stop at a minimum beneath the surface weren't sought.", "left_out": "The energies have no zero-point or thermal part, and no spin–orbit coupling. The cell is neutral, and the surface has no defects but those named."}, "known_errors": ["Against 87 measured barriers on flat faces, mostly of metals, r²SCAN+rVV10's median error is 26% (0.08 eV), more often too high than too low, which misses our mark of 20%. Between cases that share an adatom or a substrate and differ by over 0.1 eV, it has the right order in 169 of 186 pairs, with a mean error of 47% of the mean difference. The measurements have errors too, and those of different laboratories sometimes differ severalfold. Only 9 of them aren't on metals (Ge(001), Si(001), TiO2(110), graphene), and there the median error is 31% (0.09 eV), or 26% in PBEsol.", "Against 26 measured adsorption energies of metal atoms, nearly all on metals, r²SCAN+rVV10's median error is 26% (0.53 eV; always guessing the measured median gives 15%), and it binds too strongly in 21. That misses our mark of 10%.", "A harder search from other starts, begun on another potential, was made for 19 random cases of this sort (4 slower ones, on the less symmetric faces above all, had not ended, and may do worse). It changed 1 of 18 barriers by over 0.03 eV (+0.12 eV), and 3 more had a value in only one of the searches. Rearranged structures are only met by chance, and it met one over 0.1 eV below the usual search's lowest in 4 of those cases. In one its lowest site was 0.1 eV (3%) lower.", "Thicker or wider slabs of this sort weren't tried with an adatom."], "meanings": "An adsorption energy is from the clean slab and the free atom, and is negative where the atom binds. A barrier for hopping is the highest saddle on the lowest route that was found from the adatom's lowest site to a copy of it, less that site's energy. A structure counts as rearranged, and not as a site, if an atom of the slab has left its place, or if the adatom lies over 2 Å below where it would touch the slab from above (by covalent radii).", "energies_eV": {"barrier for hopping, in the easiest direction": {"r²SCAN+rVV10": 0.013, "rev-vdW-DF2": 0.014, "PBEsol": 0.005, "HSE06": 0.003}, "adsorption energy": {"r²SCAN+rVV10": -0.105, "rev-vdW-DF2": -0.123, "PBEsol": -0.031, "HSE06+D3(BJ)": -0.256}}, "not_found": ["r²SCAN+rVV10 has no barrier for hopping in any other direction, as it didn't converge on a saddle at the top of the path."], "agreement_between_methods": ["The barrier for hopping spans 0.011 eV among these 4 methods.", "The adsorption energy spans 0.225 eV among these 4 methods, or 175% of their mean size.", "They agree on the sign of each energy that more than one of them gives."], "rates_per_second": {"about": "At 25, 100, 250 and 400 °C, for crossing one copy of that saddle from the site that its barrier counts from, by transition-state theory with no tunnelling or recrossing. The prefactors haven't been checked against measurements, and an error of 0.1 eV in a barrier changes a rate 49-fold at 25 °C and 5.6-fold at 400 °C.", "hopping, in the easiest direction": {"prefactor": "6.2e12, 7.8e12, 1.1e13, 1.4e13 (assumed to be kT/h, so these rates may be tenfold off or more)", "note": "The barrier is under 3 kT from 25 °C in r²SCAN+rVV10, rev-vdW-DF2, PBEsol and HSE06. The motion is then no longer by separate hops, and the rate is only a scale.", "r²SCAN+rVV10": "3.7e12, 5.2e12, 8.2e12, 1.1e13", "rev-vdW-DF2": "3.6e12, 5.0e12, 8.0e12, 1.1e13", "PBEsol": "5.1e12, 6.7e12, 9.8e12, 1.3e13", "HSE06": "5.5e12, 7.1e12, 1.0e13, 1.3e13", "fastest_over_slowest": "1.5, 1.4, 1.3, 1.2"}}, "routes_in_r²SCAN+rVV10": {"barrier for hopping, in the easiest direction": "On the corrected potential the route has 2 moves, of 1.5 and 4.6 Å, and advances by (4.6, -1.6) Å."}, "sites_and_saddles_in_r²SCAN+rVV10": {"lowest site": {"nearest_neighbours_A": "1 O at 3.86, 1 O at 3.92, 1 O at 4.03, 1 O at 4.47, 1 O at 4.55, 1 O at 4.69, 1 Si at 4.86", "height_over_the_clean_slab's_outermost_atom_A": 3.36, "most_displaced_atom_of_the_slab": "O, by 0.00 Å", "adatom's_Bader_charge_e": 0.05, "adatom's_Hirshfeld_moment_muB": 0.0, "highest_filled_and_lowest_empty_level_at_the_sampled_k_points_from_the_vacuum_eV": {"r²SCAN+rVV10": [-4.78, -2.33], "HSE06+D3(BJ)": [-5.0, -2.08]}, "atoms_around_the_adatom_A": "Mg 0.00 0.00 0.00; O 0.38 -1.88 -3.35; O 1.44 1.20 -3.44; O -1.73 0.59 -3.58; O -0.54 2.90 -3.36; O -2.24 -1.98 -3.43"}, "saddle of the hop in the easiest direction": {"energy_over_the_lowest_site_eV": 0.013, "nearest_neighbours_A": "1 O at 3.89, 1 O at 4.05, 1 O at 4.23, 1 Si at 4.39, 1 Si at 4.50", "height_over_the_clean_slab's_outermost_atom_A": 3.56, "most_displaced_atom_of_the_slab": "O, by 0.01 Å", "adatom's_Bader_charge_e": 0.04, "adatom's_Hirshfeld_moment_muB": 0.0, "highest_filled_and_lowest_empty_level_at_the_sampled_k_points_from_the_vacuum_eV": {"r²SCAN+rVV10": [-4.8, -2.26], "HSE06+D3(BJ)": [-5.03, -2.01]}, "adatom's_rough_share_of_the_motion_along_the_path": 1.0, "atoms_around_the_adatom_A": "Mg 0.00 0.00 0.00; O 0.84 -0.13 -3.79; O -1.65 -1.00 -3.56; O -0.58 2.08 -3.64; Si -0.19 -1.29 -4.19; Si 0.76 1.42 -4.20; O 0.33 -2.70 -3.64"}}, "clean_surface": {"band_edges_on_a_Γ_centred_3x3_mesh_from_the_vacuum_eV": {"r²SCAN+rVV10": [-8.75, -2.25], "HSE06+D3(BJ)": [-9.68, -1.99]}, "the_same_at_the_k_points_of_the_adatom's_runs,_which_can_miss_the_edges": {"r²SCAN+rVV10": [-8.75, -2.25], "HSE06+D3(BJ)": [-9.68, -1.99]}}, "free_atom": {"moment_muB": {"r²SCAN+rVV10": 0.0, "rev-vdW-DF2": 0.0, "PBEsol": 0.0, "HSE06+D3(BJ)": 0.0}}, "run_times": ["r²SCAN+rVV10 relaxation of a clean slab (126 atoms): 133 s on 16 vCPUs (AMD EPYC).", "search for sites and paths on the learned potential PET-MAD-S v1.6.0 (127 atoms): 907 s on 16 vCPUs (AMD EPYC).", "r²SCAN+rVV10 single points that steer the search in the DFT code, 27 runs (127 atoms): 50 to 361 s each on 16 vCPUs (AMD EPYC, AMD EPYC 9755, Intel Xeon, Intel Xeon 6975P-C).", "search for sites and paths on the learned potential PET-MAD-S v1.6.0, corrected to the DFT points so far, 7 runs (127 atoms): 168 to 1,221 s each on 16 vCPUs (AMD EPYC, Intel Xeon).", "r²SCAN+rVV10 points that settle a minimum, and its search for lower states, in the DFT code, 3 runs (127 atoms): 630 to 1,373 s each on 16 vCPUs (Intel Xeon).", "r²SCAN+rVV10 points that settle a saddle, and its search for lower states, in the DFT code, 11 runs (127 atoms): 238 to 1,132 s each on 16 vCPUs (AMD EPYC, AMD EPYC 9755, Intel Xeon, Intel Xeon 6975P-C).", "r²SCAN+rVV10 single point of a clean slab, with the search for lower states, in the DFT code (126 atoms): 94 s on 16 vCPUs (AMD EPYC).", "r²SCAN+rVV10 states of a free atom in the DFT code (1 atoms): 65 s on 8 vCPUs (AMD EPYC).", "r²SCAN+rVV10 single point of a clean slab, for its band edges, in the DFT code (126 atoms): 9 s on one H200.", "r²SCAN+rVV10 single points for the adatom's vibrations in the DFT code, 2 runs (127 atoms): 149 to 274 s each on 16 vCPUs (AMD EPYC, Intel Xeon).", "rev-vdW-DF2 relaxation of a clean slab, 2 runs (126 atoms): 51 to 111 s each on 16 vCPUs (AMD EPYC).", "rev-vdW-DF2 single point of a clean slab, with the search for lower states, in the DFT code (126 atoms): 117 s on 16 vCPUs (AMD EPYC).", "rev-vdW-DF2 states of a free atom in the DFT code (1 atoms): 17 s on 8 vCPUs (AMD EPYC).", "rev-vdW-DF2 points that settle a minimum, and its search for lower states, in the DFT code, 2 runs (127 atoms): 217 to 284 s each on 16 vCPUs (AMD EPYC).", "rev-vdW-DF2 points that settle a saddle, and its search for lower states, in the DFT code, 2 runs (127 atoms): 169 to 513 s each on 16 vCPUs (Intel Xeon, Intel Xeon 6975P-C).", "PBEsol relaxation of a clean slab, 2 runs (126 atoms): 35 to 86 s each on 16 vCPUs (AMD EPYC).", "PBEsol single point of a clean slab, with the search for lower states, in the DFT code (126 atoms): 106 s on 16 vCPUs (AMD EPYC).", "PBEsol states of a free atom in the DFT code (1 atoms): 8 s on 8 vCPUs (AMD EPYC).", "PBEsol points that settle a minimum, and its search for lower states, in the DFT code, 2 runs (127 atoms): 241 to 421 s each on 16 vCPUs (Intel Xeon).", "PBEsol points that settle a saddle, and its search for lower states, in the DFT code, 2 runs (127 atoms): 188 to 214 s each on 16 vCPUs (AMD EPYC, Intel Xeon 6975P-C).", "HSE06+D3(BJ) single point of a clean slab, with the search for lower states, in the DFT code (126 atoms): 33 s on one H200.", "HSE06+D3(BJ) states of a free atom in the DFT code (1 atoms): 50 s on 8 vCPUs (AMD EPYC 9755).", "HSE06+D3(BJ) single point of a clean slab, for its band edges, in the DFT code (126 atoms): 13 s on one H100.", "HSE06+D3(BJ) single points, with the search for lower states, in the DFT code (127 atoms): 50 s on one H100."]}